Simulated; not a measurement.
{"material": "GaN with Mg on 12.5% of the cation sites and Hf on 12.5% of the cation sites, stress-free", "series": ["GaN with 6 Mg on cation sites and 6 X on cation sites, in a cell of 48 formula units, stress-free: the element X changes", "GaN with n Mg on cation sites and n Hf on cation sites, in a cell of 48 formula units, stress-free: the number n changes", "GaN with 6 X on cation sites and 6 Hf on cation sites, in a cell of 48 formula units, stress-free: the element X changes"], "method": "Plane-wave PAW DFT in our DFT code, with static nuclei, in a neutral periodic cell of 48 formula units, Ga36Mg6Hf6N48. Structures were searched with the learned potential PET-MAD, which also proposed the steps, and relaxed on r²SCAN+rVV10's forces at the k-point (¼, ¼, ¼). Values in r²SCAN, PBEsol and LDA are each relaxed again in that functional, on its own lattice, and HSE06's are single points on the r²SCAN+rVV10 structures. Energies, gaps and charges are taken on four k-points that include Γ, after a search for lower electronic states, which also tries spin in the main method, and in the others if the gap is narrow. A gap is between the last filled and the first empty level there, a defect's included. The smooth cutoff is centred at 570 eV, or 510 eV in HSE06. The cell's size and c/a are free, and it keeps its hexagonal shape. The cations are in one fixed quasi-random arrangement. Coordinations are Hoppe's effective ones, with their weighted bond lengths. The dopants' and vacancies' sites aren't searched again in the reversed state, so it can differ in energy. Uniform reversal is a climbing elastic band on which the columns of atoms along c are held in step. The atoms are otherwise free. A barrier is its top over the starting state. That top wasn't tested for a second unstable direction, so a lower way may lie beside it. The polarisation is half the charge that a reversal moves along c, by Berry phases. Those phases, and the images' and the reversed state's energies, are at (¼, ¼, ¼). The steepest slope is the field along c at which the band's own path would run downhill throughout. Nothing is relaxed in a field, so it only estimates the intrinsic coercive field. Real films switch by nuclei and moving walls, at lower fields. The free path holds no atoms, and its barrier depends on the cell's size. It was searched with PET-MAD, on which its way between the saddles rests. The other methods have only the saddle that is highest in the main one.", "known_errors": ["The checks against measurements give mean differences, for r²SCAN+rVV10 unless another method is named. Our marks were set beforehand. A value's is in brackets, and changes between compositions or stresses have to be within 50% of their size, with 80% going the right way.", "The polarisation, against the remanent one of AlScN, AlBN, AlYN, AlGdN, GaScN and ZnMgO films: 7% off on 15 values (mark 10%); the changes are 37% off; 6 of 6 go the right way. This met our marks.", "The steepest slope of a uniform reversal's energy against its polarisation, in stress-free cells, against alloy films' coercive fields: 4.0 times as large on 9 values (mark 50%). This missed our marks. In clamped AlScN it's 6 times. Films switch by nuclei and moving walls.", "That slope's relative changes, against those of coercive fields: the changes are 39% off; 12 of 14 go the right way. This met our marks.", "Barriers have no measured values. Other dopants weren't checked, nor the effects of vacancies.", "VASP's r²SCAN+rVV10 differs by 1% on 6 barriers (of 228 meV per formula unit on average).", "In undoped crystals, on 24 barriers (of 409 meV per formula unit on average), the differences from the RPA are 3% for r²SCAN+rVV10, 4% for r²SCAN, 8% for PBEsol, 4% for LDA and 2% for HSE06.", "The free path is searched twice, the second time harder, and the lower sound one is kept. ", "Our DFT code warns that the Berry phases' mesh is coarse, but 2×2×4 k-points changed 7 polarisations by 0.2% at most.", "Another quasi-random arrangement of the dopants changed 12 uniform barriers by 4% on average, and 19 meV per formula unit at most."], "starting_state": {"r²SCAN+rVV10": {"a_A": 3.256, "c_A": 5.195, "c_over_a": 1.596, "mean_u": 0.3823, "least_and_most_buckling_of_a_column_A": [0.47, 0.68], "volume_per_cation_site_A3": 23.85, "by_element": {"Ga": {"coordination": 3.9, "bond_A": 1.952, "bader_charge_e": 1.65}, "Hf": {"coordination": 4.0, "bond_A": 2.04, "bader_charge_e": 2.33}, "Mg": {"coordination": 4.0, "bond_A": 2.058, "bader_charge_e": 1.7}, "N": {"coordination": 3.9, "bond_A": 1.974, "bader_charge_e": -1.74}}}, "gap_eV": {"r²SCAN+rVV10": 2.03, "HSE06": 2.86}}, "uniform_reversal": {"by the layered hexagonal structure": {"motion": "Each buckled layer flattens, and buckles the other way.", "barrier_meV_per_formula_unit": {"r²SCAN+rVV10": 276.5, "r²SCAN": 285.8, "PBEsol": 259.7, "LDA": 266.8, "HSE06": 280.5}, "polarisation_uC_per_cm2": {"r²SCAN+rVV10": 123.2, "r²SCAN": 123.0, "PBEsol": 123.1, "LDA": 125.3}, "steepest_slope_as_a_field_there_and_back_MV_per_cm": {"r²SCAN+rVV10": [24.6, 25.8], "r²SCAN": [25.1, 26.2], "PBEsol": [23.0, 24.3], "LDA": [23.8, 25.2]}, "reversed_state's_energy_meV_per_formula_unit": {"r²SCAN+rVV10": -2.2, "r²SCAN": -1.9, "PBEsol": -2.3, "LDA": -2.7}, "r²SCAN+rVV10": {"anions'_mean_travel_against_the_cations_A": 1.222, "effective_charge_of_an_anion_over_that_travel_e": -3.0, "images": {"charge_switched_uC_per_cm2": [0.0, 7.3, 17.9, 33.5, 56.8, 87.9, 124.0, 158.7, 189.2, 212.5, 228.3, 239.0, 246.5], "energy_meV_per_formula_unit": [0.0, 12.5, 48.7, 105.1, 177.8, 246.9, 276.7, 249.0, 182.6, 109.8, 50.4, 11.5, -2.2], "largest_force_left_eV_per_A": 0.06}}, "top": {"r²SCAN+rVV10": {"a_A": 3.392, "c_A": 4.617, "c_over_a": 1.361, "mean_u": 0.5006, "least_and_most_buckling_of_a_column_A": [-0.01, 0.0], "volume_per_cation_site_A3": 23.01, "by_element": {"Ga": {"coordination": 3.8, "bond_A": 1.969, "bader_charge_e": 1.69}, "Hf": {"coordination": 4.5, "bond_A": 2.084, "bader_charge_e": 2.36}, "Mg": {"coordination": 4.3, "bond_A": 2.101, "bader_charge_e": 1.71}, "N": {"coordination": 3.9, "bond_A": 1.996, "bader_charge_e": -1.77}}}, "gap_eV": {"r²SCAN+rVV10": 1.73, "HSE06": 2.5}}}}, "lowest_free_path_found": {"search": "PET-MAD relaxed 10 paths, towards 1 reversed state. The one that was kept, by its r²SCAN+rVV10 top, began as the route by the layered hexagonal structure, taken by single columns. It has 16 high summits in PET-MAD, of which r²SCAN+rVV10 refined 2.", "barrier_meV_per_formula_unit": {"r²SCAN+rVV10": 89.1, "r²SCAN": 84.7, "PBEsol": 83.3, "LDA": 88.2, "HSE06": 81.6}, "r²SCAN+rVV10": {"barrier_eV_per_cell": 4.28, "barrier_over_the_lowest_uniform_one": 0.32, "columns_at_the_top": {"under a fifth of the way": 16, "on their way": 1, "over four fifths of the way": 7}}, "top": {"r²SCAN+rVV10": {"a_A": 3.271, "c_A": 5.24, "c_over_a": 1.602, "mean_u": 0.455, "least_and_most_buckling_of_a_column_A": [-0.69, 0.67], "volume_per_cation_site_A3": 24.28, "by_element": {"Ga": {"coordination": 3.9, "bond_A": 1.947, "bader_charge_e": 1.66}, "Hf": {"coordination": 4.0, "bond_A": 2.046, "bader_charge_e": 2.33}, "Mg": {"coordination": 3.9, "bond_A": 2.061, "bader_charge_e": 1.7}, "N": {"coordination": 3.9, "bond_A": 1.97, "bader_charge_e": -1.75}}}, "gap_eV": {"r²SCAN+rVV10": 1.91, "HSE06": 2.71}}}, "changes": {"from": "GaN, stress-free", "the barrier to uniform reversal by the layered hexagonal structure, in meV per formula unit": {"r²SCAN+rVV10": -213.7, "r²SCAN": -209.6, "PBEsol": -208.4, "LDA": -220.2, "HSE06": -209.2, "methods_agree_on_the_sign": "yes"}, "the barrier on the lowest free path found, in meV per formula unit": {"r²SCAN+rVV10": -37.1, "r²SCAN": -35.3, "PBEsol": -35.2, "LDA": -38.4, "HSE06": -34.8, "methods_agree_on_the_sign": "yes"}, "the polarisation that reverses by the layered hexagonal structure, in μC/cm²": {"r²SCAN+rVV10": -11.0, "r²SCAN": -10.5, "PBEsol": -10.6, "LDA": -11.3, "methods_agree_on_the_sign": "yes"}}, "r²SCAN+rVV10_structure_at_the_top_by_the_layered_hexagonal_structure": {"cell_A": [[10.177, 0.0, 0.0], [0.0, 11.751, 0.0], [0.0, 0.0, 9.234]], "fractional_positions": {"Ga": "0.9986 0.0033 0.9698; 0.1640 0.2480 0.9624; 0.0028 0.1643 0.2224; 0.1669 0.4111 0.2130; 0.9955 0.9982 0.4702; 0.1636 0.2473 0.4781; 0.9981 0.1668 0.7181; 0.1583 0.4137 0.7267; 0.9980 0.4995 0.9668; 0.0020 0.6696 0.2281; 0.1671 0.9245 0.2289; 0.9971 0.4991 0.4741; 0.1623 0.7543 0.4804; 0.9957 0.6658 0.7128; 0.1662 0.9231 0.7104; 0.3313 0.1671 0.2289; 0.4982 0.4088 0.2242; 0.5037 0.2454 0.4847; 0.3324 0.4996 0.9542; 0.5046 0.7511 0.9499; 0.4977 0.9243 0.2093; 0.5048 0.7575 0.4912; 0.5002 0.9213 0.7306; 0.8358 0.2466 0.9643; 0.6670 0.1606 0.2194; 0.6675 0.9956 0.4694; 0.8320 0.2437 0.4766; 0.6704 0.1611 0.7237; 0.8362 0.4146 0.7203; 0.6670 0.5028 0.9522; 0.8341 0.7516 0.9649; 0.8360 0.9217 0.2120; 0.6692 0.4987 0.4897; 0.8360 0.7555 0.4754; 0.6754 0.6705 0.7180; 0.8343 0.9204 0.7282", "Hf": "0.1590 0.7548 0.9577; 0.5005 0.2505 0.9596; 0.3343 0.6674 0.2203; 0.3295 0.4939 0.4867; 0.8335 0.4123 0.2212; 0.6683 0.6696 0.2240", "Mg": "0.3301 0.0014 0.9661; 0.3366 0.0000 0.4735; 0.3300 0.1641 0.7113; 0.5054 0.4161 0.7192; 0.3348 0.6702 0.7196; 0.6692 0.9948 0.9719", "N": "0.0001 0.0023 0.2211; 0.1632 0.2496 0.2206; 0.9981 0.1642 0.4709; 0.1539 0.4127 0.4676; 0.9989 0.0029 0.7196; 0.1550 0.2538 0.7206; 0.9982 0.1684 0.9705; 0.1650 0.4194 0.9728; 0.0069 0.5043 0.2204; 0.1625 0.7549 0.2137; 0.0000 0.6647 0.4691; 0.1563 0.9133 0.4671; 0.9967 0.5010 0.7210; 0.1566 0.7526 0.7248; 0.9893 0.6611 0.9722; 0.1554 0.9209 0.9733; 0.3319 0.0030 0.2223; 0.5024 0.2473 0.2167; 0.3334 0.1786 0.4672; 0.5093 0.4130 0.4747; 0.3323 0.9918 0.7180; 0.5111 0.2447 0.7282; 0.3259 0.1744 0.9737; 0.5000 0.4271 0.9687; 0.3335 0.4914 0.2279; 0.5009 0.7583 0.2230; 0.3320 0.6716 0.4651; 0.5088 0.9137 0.4685; 0.3228 0.4959 0.7129; 0.5128 0.7501 0.7195; 0.3385 0.6641 0.9754; 0.4988 0.9077 0.9719; 0.6686 0.9979 0.2230; 0.8349 0.2416 0.2246; 0.6677 0.1637 0.4667; 0.8327 0.4150 0.4658; 0.6699 0.9993 0.7184; 0.8327 0.2512 0.7173; 0.6771 0.1676 0.9764; 0.8324 0.4154 0.9764; 0.6577 0.4949 0.2210; 0.8423 0.7552 0.2251; 0.6696 0.6645 0.4655; 0.8338 0.9165 0.4707; 0.6800 0.5066 0.7216; 0.8365 0.7526 0.7162; 0.6701 0.6665 0.9773; 0.8429 0.9111 0.9700"}}, "run_times": ["one route's r²SCAN+rVV10 relaxations and elastic bands in our DFT code, with starts and steps from PET-MAD (96 atoms): 544 s on 8 vCPUs (AMD EPYC).", "a search for paths with PET-MAD, and its r²SCAN+rVV10 saddles in our DFT code, 2 runs (96 atoms): 6,840 to 10,890 s each on 8 vCPUs (Intel Xeon).", "r²SCAN+rVV10 single points in our DFT code, with a search for lower electronic states and Bader charges (96 atoms): 1,428 s on 8 vCPUs (Intel Xeon).", "the phases, bands and saddle relaxed again in r²SCAN, in our DFT code, with steps from PET-MAD (96 atoms): 1,383 s on 8 vCPUs (Intel Xeon).", "r²SCAN single points in our DFT code, with a search for lower electronic states (96 atoms): 860 s on 8 vCPUs (Intel Xeon).", "the phases, bands and saddle relaxed again in PBEsol, in our DFT code, with steps from PET-MAD (96 atoms): 372 s on 8 vCPUs (Intel Xeon).", "PBEsol single points in our DFT code, with a search for lower electronic states (96 atoms): 116 s on 8 vCPUs (Intel Xeon).", "the phases, bands and saddle relaxed again in LDA, in our DFT code, with steps from PET-MAD (96 atoms): 388 s on 8 vCPUs (Intel Xeon).", "LDA single points in our DFT code, with a search for lower electronic states (96 atoms): 156 s on 8 vCPUs (Intel Xeon).", "HSE06 single points in our DFT code, with a search for lower electronic states (96 atoms): 1,559 s on 16 vCPUs (AMD EPYC).", "r²SCAN+rVV10 single points in our DFT code, with a search for lower electronic states and Berry phases (96 atoms): 1,049 s on 8 vCPUs (Intel Xeon).", "r²SCAN single points in our DFT code, with a search for lower electronic states and Berry phases (96 atoms): 813 s on 8 vCPUs (Intel Xeon).", "PBEsol single points in our DFT code, with a search for lower electronic states and Berry phases (96 atoms): 165 s on 8 vCPUs (Intel Xeon).", "LDA single points in our DFT code, with a search for lower electronic states and Berry phases (96 atoms): 205 s on 8 vCPUs (Intel Xeon)."]}